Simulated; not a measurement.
{"formula": "LaVSe4", "space_group": "P-1", "property": "electric field gradients and quadrupole couplings", "method": {"name": "r²SCAN+rVV10", "program": "dft", "known_error": "In our tests on 74 crystals, 83 quadrupole couplings of various elements lay typically 10% from the measured ones, and within 25% four times in five, though small ones can be far off."}, "notes": ["The gradients are for atoms at rest. Vzz is the tensor's principal value of largest size. A coupling is the size of eQVzz/h, for the isotope's tabulated quadrupole moment Q (Stone, IAEA, INDC(NDS)-0833, 2021). A site's number counts its element's sites in the structure's order.", "The remaining notes are on the crystal's structure and ground state.", "The gap in r²SCAN+rVV10 is typically 20 to 30% too narrow, by our tests."], "structure": {"cell": {"a": 6.881, "b": 7.057, "c": 7.202, "alpha": 88.35, "beta": 87.15, "gamma": 85.49}, "sites": [["La", "2i", 0.2221, 0.2154, 0.0696], ["V", "2i", 0.2439, 0.714, 0.2076], ["Se", "2i", 0.0257, 0.0889, 0.7276], ["Se", "2i", 0.237, 0.6246, 0.9059], ["Se", "2i", 0.2524, 0.4605, 0.3988], ["Se", "2i", 0.5088, 0.0973, 0.7462]], "relaxed_in": "r²SCAN+rVV10", "starting_structure": "a calculated one from the Open Quantum Materials Database"}, "values": {"sites": {"La": {"Vzz_1e21_V_per_m2": 6.48, "asymmetry": 0.18, "isotope": "139La", "quadrupole_coupling_size_MHz": 32.3, "highest_NQR_line_MHz": 6.89}, "V": {"Vzz_1e21_V_per_m2": -2.48, "asymmetry": 0.45, "Vzz_axis": "at 12° to its shortest bond (to Se)", "isotope": "51V", "quadrupole_coupling_size_MHz": 3.11, "highest_NQR_line_MHz": 0.653}, "Se1": {"Vzz_1e21_V_per_m2": -3.35, "asymmetry": 0.34}, "Se2": {"Vzz_1e21_V_per_m2": 2.54, "asymmetry": 0.56}, "Se3": {"Vzz_1e21_V_per_m2": -3.83, "asymmetry": 0.12}, "Se4": {"Vzz_1e21_V_per_m2": -2.84, "asymmetry": 0.46}}}, "ground_state": {"method": "r²SCAN+rVV10", "program": "dft", "energy_above_hull_meV_per_atom": 137, "magnetic_order": "none"}, "notes_on_the_results": {"notes": ["By Löwdin's projections, V's d orbitals hold 3.76 electrons, and dxy + dx²−y² − (dxz + dyz)/2 − dz² is −0.12, with z along the axis of Vzz. These counts move charge from anions to cations, so they compare only between sites with like neighbours, and to about 0.03 electron. A positive imbalance makes Vzz more positive, but uneven p orbitals, which aren't counted, often outweigh it."]}, "run_times": {"this_property": ["r²SCAN+rVV10 single point with electric field gradients (12 atoms, 120 k-points): 19 s on 16 vCPUs (AMD EPYC).", "r²SCAN+rVV10 single point (12 atoms, 120 k-points): 26 s on 16 vCPUs (AMD EPYC).", "Together these used 12 vCPU-minutes."]}}